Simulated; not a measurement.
{"series": "Ions by the loss of F from ZrF₃₋ₙ(NMe2)ₙ, in the gas", "what_changes": "the number of F ligands that NMe2 replaces, n", "about": "These values are gathered from the members' own records, and the series may have further members that aren't given here. A pair of members is compared in the methods that have both. The methods disagree on it if two put it in opposite orders, each by more than any stated margin, and it's otherwise too close to tell if one is within that margin. Signs are counted likewise. A percentage is null where the mean size is within the margin. Agreement between methods doesn't show that they're right.", "quantities": [{"quantity": "the threshold at 0 K of dissociative attachment, with the electron on what is lost, in eV", "methods_and_checks": ["A threshold is the least energy that an electron has to bring for the parts at rest, with no barrier or resonance calculated, and a negative one means that the step gives out energy. Single points in PySCF, in a triple-zeta basis with diffuse functions (quadruple zeta for CCSD(T)), on ωB97X-D3(BJ) structures, with a shared spin–orbit shift and, unless the value is vertical, zero-point energy. A member may never have been made. Each ion has the lowest form that any start reached. Other isomers weren't searched for, and may lie lower. Thresholds of attachment aren't checked against measurements."], "members": [{"member": "e⁻ + ZrF3 → ZrF2 + F⁻", "note": "The singlet of ZrF2 lies too close to its triplet to be sure of its spin.", "ωB97M-V": 3.6, "PBE0-D3(BJ)": 3.55, "r²SCAN-D4": 3.62, "B2GP-PLYP-D3(BJ)": 3.58, "CCSD(T)": 3.63}, {"member": "e⁻ + ZrF2(NMe2) → ZrF(NMe2) + F⁻", "note": "The methods disagree on the spin of ZrF(NMe2): the singlet is lower in ωB97M-V, by up to 0.04 eV. The relaxed ZrF(NMe2) is taken as the triplet in every method.", "ωB97M-V": 3.73, "PBE0-D3(BJ)": 3.64, "r²SCAN-D4": 3.7, "B2GP-PLYP-D3(BJ)": 3.69, "CCSD(T)": 3.74}, {"member": "e⁻ + ZrF(NMe2)2 → Zr(NMe2)2 + F⁻", "note": "The methods disagree on the spin of Zr(NMe2)2: the triplet is lower in r²SCAN-D4, by up to 0.03 eV. The relaxed Zr(NMe2)2 is taken as the singlet in every method. In ωB97M-V, Zr(NMe2)2 is a mixture of spins (⟨S²⟩ is 0.52, against 0.00 for a pure singlet), and no energy is corrected for that.", "ωB97M-V": 3.58, "PBE0-D3(BJ)": 3.61, "r²SCAN-D4": 3.66, "B2GP-PLYP-D3(BJ)": 3.63}], "agreement": {"margin": 0.05, "all methods": {"on_each_member's_sign": {"agree": 3, "disagree": 0}, "on_each_pair's_order": {"agree": 1, "disagree": 0, "too_close_to_tell": 2}}, "PBE0-D3(BJ) against ωB97M-V": {"on_each_member's_sign": {"agree": 3, "disagree": 0}, "on_each_pair's_order": {"agree": 1, "disagree": 0, "too_close_to_tell": 2}, "mean_difference": -0.0367, "mean_absolute_difference_as_percent_of_the_mean_size": 1.6, "mean_absolute_difference_in_changes_between_members_as_percent_of_their_mean_size": 80.0}, "r²SCAN-D4 against ωB97M-V": {"on_each_member's_sign": {"agree": 3, "disagree": 0}, "on_each_pair's_order": {"agree": 1, "disagree": 0, "too_close_to_tell": 2}, "mean_difference": 0.0233, "mean_absolute_difference_as_percent_of_the_mean_size": 1.2, "mean_absolute_difference_in_changes_between_members_as_percent_of_their_mean_size": 73.3}, "B2GP-PLYP-D3(BJ) against ωB97M-V": {"on_each_member's_sign": {"agree": 3, "disagree": 0}, "on_each_pair's_order": {"agree": 2, "disagree": 0, "too_close_to_tell": 1}, "mean_difference": -0.00333, "mean_absolute_difference_as_percent_of_the_mean_size": 1.0, "mean_absolute_difference_in_changes_between_members_as_percent_of_their_mean_size": 60.0}, "CCSD(T) against ωB97M-V": {"on_each_member's_sign": {"agree": 2, "disagree": 0}, "on_each_pair's_order": {"agree": 1, "disagree": 0}, "mean_difference": 0.02, "mean_absolute_difference_as_percent_of_the_mean_size": 0.5, "mean_absolute_difference_in_changes_between_members_as_percent_of_their_mean_size": 15.4}}}, {"quantity": "the threshold at 0 K of dissociative ionisation, in eV", "methods_and_checks": ["A threshold is the least energy that an electron has to bring for the parts at rest, with no barrier or resonance calculated, and a negative one means that the step gives out energy. Single points in PySCF, in a triple-zeta basis with diffuse functions (quadruple zeta for CCSD(T)), on ωB97X-D3(BJ) structures, with a shared spin–orbit shift and, unless the value is vertical, zero-point energy. A member may never have been made. Each ion has the lowest form that any start reached. Other isomers weren't searched for, and may lie lower. The check that follows covers only the members that are marked as within it. On 16 measured thresholds of dissociative ionisation (of halomethanes, three hydrides and three carbonyls), ωB97M-V is off by a mean of 0.25 eV (2.1%), which passes the limit of 3% that was set beforehand, as do its trends."], "members": [{"member": "e⁻ + ZrF2(NMe2) → ZrF(NMe2)⁺ + F + 2 e⁻", "ωB97M-V": 13.06, "PBE0-D3(BJ)": 12.94, "r²SCAN-D4": 13.04, "B2GP-PLYP-D3(BJ)": 13.06, "CCSD(T)": 13.13}, {"member": "e⁻ + ZrF(NMe2)2 → Zr(NMe2)2⁺ + F + 2 e⁻", "ωB97M-V": 12.4, "PBE0-D3(BJ)": 12.24, "r²SCAN-D4": 12.38, "B2GP-PLYP-D3(BJ)": 12.31}], "agreement": {"margin": 0.05, "all methods": {"on_each_member's_sign": {"agree": 2, "disagree": 0}, "on_each_pair's_order": {"agree": 1, "disagree": 0}}, "PBE0-D3(BJ) against ωB97M-V": {"on_each_member's_sign": {"agree": 2, "disagree": 0}, "on_each_pair's_order": {"agree": 1, "disagree": 0}, "mean_difference": -0.14, "mean_absolute_difference_as_percent_of_the_mean_size": 1.1, "mean_absolute_difference_in_changes_between_members_as_percent_of_their_mean_size": 6.1}, "r²SCAN-D4 against ωB97M-V": {"on_each_member's_sign": {"agree": 2, "disagree": 0}, "on_each_pair's_order": {"agree": 1, "disagree": 0}, "mean_difference": -0.02, "mean_absolute_difference_as_percent_of_the_mean_size": 0.2, "mean_absolute_difference_in_changes_between_members_as_percent_of_their_mean_size": 0.0}, "B2GP-PLYP-D3(BJ) against ωB97M-V": {"on_each_member's_sign": {"agree": 2, "disagree": 0}, "on_each_pair's_order": {"agree": 1, "disagree": 0}, "mean_difference": -0.045, "mean_absolute_difference_as_percent_of_the_mean_size": 0.4, "mean_absolute_difference_in_changes_between_members_as_percent_of_their_mean_size": 13.6}}}, {"quantity": "the threshold at 0 K of dissociative attachment, with the electron on what remains, in eV", "methods_and_checks": ["A threshold is the least energy that an electron has to bring for the parts at rest, with no barrier or resonance calculated, and a negative one means that the step gives out energy. Single points in PySCF, in a triple-zeta basis with diffuse functions (quadruple zeta for CCSD(T)), on ωB97X-D3(BJ) structures, with a shared spin–orbit shift and, unless the value is vertical, zero-point energy. A member may never have been made. Each ion has the lowest form that any start reached. Other isomers weren't searched for, and may lie lower. Thresholds of attachment aren't checked against measurements."], "members": [{"member": "e⁻ + ZrF2(NMe2) → ZrF(NMe2)⁻ + F", "ωB97M-V": 6.29, "PBE0-D3(BJ)": 6.28, "r²SCAN-D4": 6.43, "B2GP-PLYP-D3(BJ)": 6.35, "CCSD(T)": 6.22}, {"member": "e⁻ + ZrF(NMe2)2 → Zr(NMe2)2⁻ + F", "note": "In the reference determinant of B2GP-PLYP-D3(BJ), Zr(NMe2)2⁻ is a mixture of spins (⟨S²⟩ is 0.98, against 0.75 for a pure doublet), which makes B2GP-PLYP-D3(BJ) less sure.", "ωB97M-V": 6.56, "PBE0-D3(BJ)": 6.51, "r²SCAN-D4": 6.64, "B2GP-PLYP-D3(BJ)": 6.66}], "agreement": {"margin": 0.05, "all methods": {"on_each_member's_sign": {"agree": 2, "disagree": 0}, "on_each_pair's_order": {"agree": 1, "disagree": 0}}, "PBE0-D3(BJ) against ωB97M-V": {"on_each_member's_sign": {"agree": 2, "disagree": 0}, "on_each_pair's_order": {"agree": 1, "disagree": 0}, "mean_difference": -0.03, "mean_absolute_difference_as_percent_of_the_mean_size": 0.5, "mean_absolute_difference_in_changes_between_members_as_percent_of_their_mean_size": 14.8}, "r²SCAN-D4 against ωB97M-V": {"on_each_member's_sign": {"agree": 2, "disagree": 0}, "on_each_pair's_order": {"agree": 1, "disagree": 0}, "mean_difference": 0.11, "mean_absolute_difference_as_percent_of_the_mean_size": 1.7, "mean_absolute_difference_in_changes_between_members_as_percent_of_their_mean_size": 22.2}, "B2GP-PLYP-D3(BJ) against ωB97M-V": {"on_each_member's_sign": {"agree": 2, "disagree": 0}, "on_each_pair's_order": {"agree": 1, "disagree": 0}, "mean_difference": 0.08, "mean_absolute_difference_as_percent_of_the_mean_size": 1.2, "mean_absolute_difference_in_changes_between_members_as_percent_of_their_mean_size": 14.8}}}]}